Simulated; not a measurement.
{"formula": "PdS2", "space_group": "Pbca", "property": "vacancy", "of": {"defect": "S vacancy", "charge": 0}, "method": {"name": "r²SCAN+rVV10 supercell, relaxed in a fixed cell", "program": "dft", "known_error": "In 25 pure metals the vacancy's energy was 0.3 eV from the measured one on average and up to 1.1 eV off, and five vacancies other than O's in compounds with a gap were 0.2 to 1.1 eV too low; no alloy or metallic compound was checked, and of magnetic compounds only two oxides, whose O vacancies were 0.3 and 0.9 eV too high."}, "notes": ["It is in a supercell of 72 atoms that repeats every 10.8 Å.", "In the compound the chemical potential of S is at most its element's, and wherever it is lower, the vacancy costs less by as much.", "This functional tends to spread holes that may really be localised, with a distortion and a deep level, and no starting structure was made to localise one.", "Only the neutral defect was calculated, though in a crystal with a gap a charged one may cost less."], "caution": "The crystal's structure or ground state is in some doubt; see the notes after the results.", "structure": {"cell": {"a": 5.479, "b": 5.562, "c": 7.512}, "sites": [["Pd", "4a", 0, 0, 0], ["S", "8c", 0.1049, 0.1104, 0.4175]], "relaxed_in": "r²SCAN+rVV10", "starting_structure": "a measured one from the Crystallography Open Database"}, "values": {"formation_energy_with_its_atom_put_in_its_element_eV": 2.08, "the_same_with_no_atom_moved_eV": 2.32, "element_as": "orthorhombic S₈ (space group Fddd)", "change_of_net_moment_muB": 0.0}, "ground_state": {"method": "r²SCAN+rVV10", "program": "dft", "energy_above_hull_meV_per_atom": 0, "magnetic_order": "none"}, "notes_on_the_results": {"notes": ["Relaxing moves the nearest atoms: 1 S by 0.51 Å inwards; 2 Pd by 0.01 Å inwards on average. The distances that shorten by 0.4 Å or more, to under 3.6 Å, are 1 Pd–S from 3.43 to 2.95 Å and 1 Pd–S from 3.50 to 3.09 Å.", "The crystal's gap in r²SCAN+rVV10 is 0.07 eV, and the vacancy leaves 2.0 holes in the valence band or near it. Electrons or holes crowd the band of so small a cell, and an estimate of that, 0.08 eV, has been taken off the energy.", "A learned potential (PET-OMat) gave DFT its first guess, and found no other low minimum by pushing the atoms around this vacancy. From the undistorted crystal, DFT reached the same energy.", "The remaining notes are on the crystal's structure and ground state.", "Learned potentials relaxed some other structures of this formula and put them higher, and DFT didn't calculate them, so one may still be lower.", "In r²SCAN+rVV10, a gap as narrow as this crystal's is often half the real one, or less."]}, "run_times": {"this_property": ["The learned potential PET-OMat, relaxations of a supercell with a vacancy (71 atoms, 1 defect position): 22 s on 16 vCPUs (AMD EPYC).", "r²SCAN+rVV10 relaxation in a fixed cell, 3 runs (9 k-points): from 6.6 min (72 atoms, 4 steps) to 15 min (71 atoms, 8 steps) on 16 vCPUs (AMD EPYC), summing to 36 min.", "r²SCAN+rVV10 single point, 6 runs (71 atoms): from 1.9 min (9 k-points) to 6.3 min (36 k-points) on 16 vCPUs, summing to 25 min.", "r²SCAN+rVV10 single point, 2 runs (12 atoms): 8 s (54 k-points) and 15 s (216 k-points) on 4 vCPUs (AMD EPYC).", "Together these used 16 vCPU-hours.", "Its runs, timed or not, include those on the perfect crystal, but not any shared ones behind its element's energy."]}}